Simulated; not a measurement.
{"formula": "BaHfSi3O9", "space_group": "P-6c2", "property": "spin–orbit splittings at the band edges", "method": {"name": "r²SCAN with spin–orbit coupling", "program": "dft", "known_error": "In our tests on 11 semiconductors with no atom heavier than tellurium, r²SCAN's split-off energies were typically 5% under the measured ones (in Carrier and Wei, arXiv:cond-mat/0403409), while its gaps are usually too narrow, and its spin splittings have had only one test against measurement (Sakano et al., arXiv:1205.3005)."}, "notes": ["The bands, and so the gap, were made self-consistent with spin–orbit coupling, with no atom moved.", "The remaining notes are on the crystal's structure and ground state.", "The gap in r²SCAN is typically 20 to 30% too narrow, by our tests."], "structure": {"cell": {"a": 6.772, "c": 10.021}, "sites": [["Ba", "2a", 0, 0, 0], ["Hf", "2c", "1/3", "2/3", 0], ["Si", "6k", 0.4443, 0.0529, 0.25], ["O", "6k", 0.4202, 0.2827, 0.25], ["O", "12l", 0.0869, 0.4081, 0.1165]], "relaxed_in": "r²SCAN", "starting_structure": "a calculated one from the Materials Project"}, "values": {"r²SCAN_gap_without_the_coupling_eV": 5.34, "r²SCAN_gap_with_the_coupling_eV": 5.34, "valence_top_at": "K", "conduction_bottom_at": "Γ", "valence_spin_splitting_meV": 4, "conduction_spin_splitting_meV": 0, "conduction_spin_splitting_coefficient_α_eV_Å": "under 0.05"}, "ground_state": {"method": "r²SCAN", "program": "dft", "energy_above_hull_meV_per_atom": 0, "magnetic_order": "none"}, "notes_on_the_results": {"notes": ["Without the coupling, neither edge is a threefold level that lies clear of the other bands, so no split-off energy is given.", "Spins at the valence edge: the band's two branches lie 3.9 meV apart. The edge is a valley away from the k-points at which time reversal makes them meet, so it has no Rashba coefficient.", "Spins at the conduction edge: the band's two branches lie within 1 meV of each other. Near Γ they have no splitting that is linear in k, or one with a coefficient under 0.05 eV Å."]}, "run_times": {"this_property": ["r²SCAN+SOC single point with band energies (28 atoms, 48 k-points, with a search for the band edges): 12 min on 16 vCPUs (AMD EPYC)."]}}